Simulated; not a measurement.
{"formula": "LiVTeO6", "space_group": "P-31c", "property": "electric field gradients and quadrupole couplings", "method": {"name": "r²SCAN", "program": "dft", "known_error": "In our tests on 74 crystals, 83 quadrupole couplings of various elements lay typically 10% from the measured ones, and within 25% four times in five, though small ones can be far off."}, "notes": ["The gradients are for atoms at rest. Vzz is the tensor's principal value of largest size. A coupling is the size of eQVzz/h, for the isotope's tabulated quadrupole moment Q (Stone, IAEA, INDC(NDS)-0833, 2021).", "Spin–orbit coupling is left out, which can move the gradients at and beside Te. In our tests it moved some heavy elements' by next to nothing, and Bi's in Bi₂Se₃ by over half.", "The remaining notes are on the crystal's structure and ground state.", "The gap in r²SCAN is typically 20 to 30% too narrow, by our tests."], "values": {"sites": {"Li": {"Vzz_1e21_V_per_m2": 0.025, "asymmetry": 0.0, "isotope": "7Li", "quadrupole_coupling_size_MHz": 0.024, "highest_NQR_line_MHz": 0.012}, "V": {"Vzz_1e21_V_per_m2": 1.54, "asymmetry": 0.0, "Vzz_axis": "along c", "isotope": "51V", "quadrupole_coupling_size_MHz": 1.94, "highest_NQR_line_MHz": 0.415}, "Te": {"Vzz_1e21_V_per_m2": 2.21, "asymmetry": 0.0}, "O": {"Vzz_1e21_V_per_m2": 7.93, "asymmetry": 0.43, "isotope": "17O", "quadrupole_coupling_size_MHz": 4.91, "highest_NQR_line_MHz": 1.42}}}, "structure": {"cell": {"a": 5.03, "c": 9.363}, "sites": [["Li", "2b", 0, 0, 0], ["V", "2c", "1/3", "2/3", 0.25], ["Te", "2d", "2/3", "1/3", 0.25], ["O", "12i", 0.0068, 0.3745, 0.1383]], "relaxed_in": "r²SCAN", "starting_structure": "a calculated one from the Alexandria database"}, "ground_state": {"method": "r²SCAN", "program": "dft", "energy_above_hull_meV_per_atom": 66, "magnetic_order": "none"}, "notes_on_the_results": {"notes": ["By Löwdin's projections, V's d orbitals hold 3.11 electrons, and dxy + dx²−y² − (dxz + dyz)/2 − dz² is +0.08, with z along the axis of Vzz. These counts move charge from anions to cations, so they compare only between sites with like neighbours, and to about 0.03 electron. A positive imbalance makes Vzz more positive, but uneven p orbitals, which aren't counted, often outweigh it."]}, "run_times": {"this_property": ["r²SCAN single point with electric field gradients (18 atoms, 256 k-points): 19 s on 4 vCPUs (Intel Xeon).", "r²SCAN single point (18 atoms, 256 k-points): 29 s on 4 vCPUs (Intel Xeon).", "Together these used 3.2 vCPU-minutes."]}}